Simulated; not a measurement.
{"property": "core-level binding energies and their shifts (XPS)", "molecule": "POCl3", "molecule_name": "phosphoryl chloride", "structure_from": "One conformer of a single free molecule, which r²SCAN+rVV10 in our DFT code relaxed from the learned potential OrbMol's. Some such vapours are largely dimers, and some of these compounds may never have been made.", "series": ["Core levels of compounds of P, as free molecules, changing the ligands"], "definition": "A binding energy is the energy that takes one electron out of that atom's core shell, with the other electrons relaxed and the nuclei held, as in the main line of an X-ray photoelectron spectrum (XPS). It counts from the vacuum level. A shift is this line less the other, so that a positive one is a higher binding energy. Its initial-state part is the change in the depth of the shell's Kohn–Sham level without a hole, and its final-state part is the rest, which is negative where the hole is better screened. Satellites, multiplets and vibrations are left out.", "method": "Plane-wave PAW DFT in VASP 6.6.1, in r²SCAN, HSE06, RPBE and PBEsol, all on that one structure, with a cutoff of 450 eV, real-space projectors, Gaussian smearing of 0.05 eV and a cube 14 Å wide, with the Coulomb kernel cut off. The PAW files are P_GW, O and Cl_GW. Each energy is the difference of two self-consistent total energies, with and without the hole (ΔSCF). The hole is spherical and has no spin, and the rest of the core is frozen. The runs have no spin. The electron leaves the molecule. With a hole the bands' fillings are held, with few or no empty bands, so VASP's warnings of too few bands and of their order are expected. The energy is minimised until a step gains under 3 meV, or for at most 40 steps (twice, if those still gain over 30), in PBEsol from the ground state's orbitals, and then in each other functional from the last one's. That aims at the state which grows out of the ground state, though where the hole pulls an empty level down, electrons can drift into it. Charges are Bader's, from critic2, and count the hole's own. They're only a rough guide to a shift, since a hole makes its atom's basin swell, and the border between two atoms of one element moves easily.", "scale": "The calculation gives only differences, so each functional is made to match one measured line of each element, which no shift depends on: P 2p3/2 at 137.04 eV in PH3 gas (our estimate from the 136.87 eV of Perry et al., 1974, on a later calibration); O 1s at 539.9 eV in H2O gas (as given by Ozaki et al., 2016); Cl 2p3/2 at 207.39 eV in HCl gas (as given by Beach, 1985).", "known_errors": "Our lab check was on free molecules. r²SCAN missed 90 measured shifts between two gases or two atoms of one by 0.14 eV on average, or 7% of their mean size (HSE06 by 0.16 eV, RPBE by 0.21 eV and PBEsol by 0.17 eV), and by 0.8 at most, and had the right sign in 86 of the 86 of 0.2 eV or more. That met our own marks. On the molecules by which we chose the PAW files, r²SCAN's shifts differed on average from those of all-electron PySCF, whose whole core relaxes, by 0.25 eV for P (7%; 6 molecules; 0.10 eV in the final-state part alone), 0.03 eV for O (2%; 8 molecules; 0.05 eV in the final-state part alone) and 0.09 eV for Cl (3%; 7 molecules; 0.03 eV in the final-state part alone). A line also depends on its structure: bonds 0.02 Å shorter moved one molecule's Hf 4f by 0.22 eV.", "second_code": "PySCF repeated the shifts on the same structures, also with a spherical hole that has no spin, but always in the line's own shell, and with the whole core relaxed. Its r²SCAN has all electrons, scalar relativity (X2C), and Dyall's triple-zeta basis, with its core functions on the hole's atom. That missed 84 of our check's measured shifts by 0.14 eV on average, or 7%, where VASP's r²SCAN missed them by 0.13. Its CCSD(T) correlates the valence of a Hartree–Fock state, in which our own script holds the hole as a fixed potential. It has no relativity, and def2-TZVP, which is uncontracted on the hole's atom. That missed 59 of our check's measured shifts by 0.07 eV on average, or 3%, where VASP's r²SCAN missed them by 0.10.", "lines": [{"line": "P 2p3/2", "atom": "P1", "which_is": "P bonded to O and 3 Cl", "atoms_like_it_with_itself": 1, "bond_lengths_ang": {"O": [1.45], "Cl": [2.0, 2.0, 2.0]}, "binding_energy_eV": {"r²SCAN": 141.01, "HSE06": 141.15, "RPBE": 140.67, "PBEsol": 140.72}, "shifts": [{"from": "free PH3's P bonded to 3 H", "eV": {"r²SCAN": 3.97, "HSE06": 4.11, "RPBE": 3.63, "PBEsol": 3.69}, "initial-state_part_in_r²SCAN_eV": 4.55, "final-state_part_in_r²SCAN_eV": -0.58}], "that_shift_in_PySCF": {"eV": {"r²SCAN": 3.74, "CCSD(T)": 3.99}}, "in_r²SCAN": {"bader_charge_without_and_with_the_hole_e": [3.07, 1.99]}}, {"line": "O 1s", "atom": "O2", "which_is": "O bonded to P", "atoms_like_it_with_itself": 1, "bond_lengths_ang": {"P": [1.45]}, "binding_energy_eV": {"r²SCAN": 537.92, "HSE06": 537.88, "RPBE": 537.81, "PBEsol": 538.01}, "shifts": [{"from": "free H2O's O bonded to 2 H", "eV": {"r²SCAN": -1.98, "HSE06": -2.02, "RPBE": -2.09, "PBEsol": -1.89}, "initial-state_part_in_r²SCAN_eV": 0.12, "final-state_part_in_r²SCAN_eV": -2.1}], "that_shift_in_PySCF": {"eV": {"r²SCAN": -1.99, "CCSD(T)": -1.96}}, "in_r²SCAN": {"bader_charge_without_and_with_the_hole_e": [-1.37, -0.77]}}, {"line": "Cl 2p3/2", "atom": "Cl3", "which_is": "Cl bonded to P", "atoms_like_it_with_itself": 3, "bond_lengths_ang": {"P": [2.0]}, "binding_energy_eV": {"r²SCAN": 207.22, "HSE06": 207.25, "RPBE": 207.08, "PBEsol": 207.17}, "shifts": [{"from": "free HCl's Cl bonded to H", "eV": {"r²SCAN": -0.17, "HSE06": -0.14, "RPBE": -0.31, "PBEsol": -0.22}, "initial-state_part_in_r²SCAN_eV": 1.04, "final-state_part_in_r²SCAN_eV": -1.21}], "that_shift_in_PySCF": {"eV": {"r²SCAN": -0.16, "CCSD(T)": -0.07}}, "in_r²SCAN": {"bader_charge_without_and_with_the_hole_e": [-0.57, 0.12]}}], "agreement_of_the_functionals": {"shifts_whose_sign_they_agree_on": 3, "shifts_whose_sign_they_disagree_on": 0, "their_mean_span": "0.28 eV, or 14% of the shifts' mean size"}, "structure": {"about": "In Å. The atoms with lines are numbered.", "atoms": ["P1 0.00 0.00 0.00", "O2 1.04 -0.79 -0.63", "Cl3 0.44 1.94 0.24", "Cl -0.50 -0.60 1.84", "Cl -1.74 0.02 -0.98"]}, "run_times": ["a molecule's ground state and core hole in PySCF, in r²SCAN, 3 runs (5 atoms): 52 to 66 s each on 16 vCPUs (AMD EPYC, Intel Xeon).", "a molecule's ground state and core hole in PySCF, in CCSD(T), 3 runs (5 atoms): 281 to 298 s each on 16 vCPUs (AMD EPYC, Intel Xeon)."]}